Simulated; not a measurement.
{"formula": "RbK3In2I6", "space_group": "C2/m", "property": "Bader charges", "method": {"name": "r²SCAN+rVV10, with Bader's analysis of the density", "program": "our DFT code", "known_error": "In our tests on over 100 crystals, our DFT code's and VASP's mean charges of an element differed by 0.01 e in the median, and by about 0.3 e at most, in perchlorates, where our DFT code's match a calculation with all the electrons."}, "notes": ["Sites are numbered by element in the order of the structure's list, and are given only where an element's atoms differ by 0.05 e or more.", "A Bader charge is not an oxidation state: in a salt it's usually smaller, and in an alloy it also counts how the atoms share the space.", "Our own script averages the atoms' charges, and gives any maximum of the density on a bond between two like atoms of a non-metal or metalloid to those atoms.", "The values leave out spin–orbit coupling.", "The remaining notes are on the crystal's structure and ground state.", "The gap of a halide in r²SCAN+rVV10 is typically 25 to 35% too narrow, by our tests."], "values": {"mean_charges_e": {"Rb": 0.81, "K": 0.82, "In": 0.64, "I": -0.76}, "charges_of_unlike_sites_e": {"I1": -0.73, "I2": -0.76, "I3": -0.79}, "mean_basin_volumes_Å3": {"Rb": 29.6, "K": 22.9, "In": 33.8, "I": 59.1}}, "structure": {"cell": {"a": 21.721, "b": 4.96, "c": 9.973, "beta": 103.83}, "sites": [["Rb", "2a", 0, 0, 0], ["K", "2c", 0, 0, 0.5], ["K", "4i", 0.334, 0, 0.1681], ["In", "4i", 0.3317, 0, 0.665], ["I", "4i", 0.1673, 0, 0.5821], ["I", "4i", 0.1701, 0, 0.0859], ["I", "4i", 0.4994, 0, 0.7406]], "relaxed_in": "r²SCAN+rVV10", "starting_structure": "a calculated one from the Alexandria database"}, "ground_state": {"method": "r²SCAN+rVV10", "program": "our DFT code", "energy_above_hull_meV_per_atom": 31, "magnetic_order": "none"}, "run_times": {"this_property": ["Our DFT code, r²SCAN+rVV10 single point with Bader charges (12 atoms, 96 k-points): 25 s on 16 vCPUs (Intel Xeon)."]}}